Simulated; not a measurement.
{"formula": "Al2CTe", "space_group": "I-42d", "property": "electronic permittivity and Born charges", "method": {"name": "HSE06 perturbation theory, with the ions held, on the structure from r²SCAN", "program": "dft", "known_error": "In our tests of HSE06 on 19 crystals without moments, the electronic permittivity was typically 2% from the measured one, and at worst 35% too low."}, "notes": ["Those differ slightly, which adds to the error of any difference between the runs, and can by itself fail a check.", "The indices and the reflectance, at normal incidence, hold well below the gap and above the vibrations, and the polarisability is by Clausius and Mossotti's relation. A single permittivity is a mean over directions, and the single index and the reflectance follow from the mean electronic permittivity. The principal indices are listed lowest first, and the birefringence is their spread.", "Tensors have x along a and y in the plane of a and b, and a Born tensor is that of the atom at its site's listed position, with a row for each direction of the field.", "The structure's stability wasn't tested in HSE06.", "The values leave out spin–orbit coupling.", "The remaining notes are on the crystal's structure and ground state.", "With spin–orbit coupling a gap in r²SCAN is usually too narrow, so it needn't be nearer the real one than the gap without."], "caution": "Some of these results are doubtful; see the notes after them.", "values": {"electronic_permittivity": 8.17, "refractive_index": 2.86, "principal_refractive_indices": [2.771, 2.9, 2.9], "birefringence": 0.129, "reflectance_below_the_gap": 0.232, "electronic_polarisability_Å3_per_formula_unit": 12.6, "electronic_permittivity_tensor": [[8.41, 0, 0], [0, 8.41, 0], [0, 0, 7.68]], "born_charges_e": [{"site": "Al", "mean": 2.66, "tensor": [[3.17, 0, 0], [0, 2.53, -0.16], [0, -0.07, 2.27]]}, {"site": "C", "mean": -3.36, "tensor": [[-3.43, -0.22, 0], [0.22, -3.43, 0], [0, 0, -3.22]]}, {"site": "Te", "mean": -1.95, "tensor": [[-2.27, 0.01, 0], [-0.01, -2.27, 0], [0, 0, -1.31]]}]}, "structure": {"cell": {"a": 5.453, "c": 10.042}, "sites": [["Al", "8d", 0.1352, 0.25, 0.125], ["C", "4a", 0, 0, 0], ["Te", "4b", 0, 0, 0.5]], "relaxed_in": "r²SCAN", "starting_structure": "a calculated one from the Alexandria database"}, "ground_state": {"method": "r²SCAN", "program": "dft", "energy_above_hull_meV_per_atom": 103, "magnetic_order": "none"}, "notes_on_the_results": {"notes": ["The field's k-mesh was a little too coarse. So HSE06's response is corrected by two thirds of the change that r²SCAN shows from that mesh to a converged one, since HSE06's electronic permittivity changed by about that share in our tests. Uncorrected, the mean electronic permittivity is 8.00.", "Where the gap without exact exchange is narrow or closed, as it is here, HSE06's electronic permittivity can be far off.", "The remaining notes are on the crystal's structure and ground state.", "Without spin–orbit coupling, a narrow gap in r²SCAN of a compound of Sb, Te, Hg or Tl can be too wide as well as too narrow."]}, "run_times": {"this_property": ["HSE06 single point (8 atoms, 75 k-points): 13 s on 16 vCPUs (AMD EPYC).", "HSE06 DFPT permittivity and Born charges with their ground state (8 atoms, 75 k-points): 6.8 min on 16 vCPUs (AMD EPYC).", "r²SCAN DFPT permittivity and Born charges with their ground state (8 atoms, 75 k-points): 60 s on 4 vCPUs (AMD EPYC).", "r²SCAN DFPT permittivity and Born charges with their ground state (8 atoms, 147 k-points, 8×8×8 k-mesh for the density and further k-points of its own for the field's response): 23 s on 16 vCPUs (AMD EPYC).", "Together these used 2.0 vCPU-hours."]}}